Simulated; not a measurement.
{"formula": "BaSr2Ag2", "space_group": "P4/mbm", "property": "plasma frequency and Fermi velocity", "method": {"name": "r²SCAN", "program": "The DFT code and BoltzTraP2 26.3.1", "known_error": "In our tests on 28 metals, its plasma frequencies missed the measured ones by 13% in the median and were mostly too high, most of all in the magnets Fe and FeSn, at 1.7 and 2.6 times the measured."}, "notes": ["BoltzTraP2 interpolated the bands from 399 irreducible k-points. The sums over the Fermi surface are at 300 K, without spin–orbit coupling. The plasma frequency is Drude's, unscreened. All electrons are taken to have one mean free path λ, which isn't calculated. Correlations that make electrons heavier are left out."], "structure": {"cell": {"a": 8.639, "c": 4.838}, "sites": [["Ba", "2a", 0, 0, 0], ["Sr", "4h", 0.1641, 0.6641, 0.5], ["Ag", "4g", 0.3835, 0.8835, 0]], "relaxed_in": "r²SCAN", "starting_structure": "a calculated one from the Alexandria database"}, "values": {"plasma_frequency_eV": 2.07, "rms_fermi_velocity_1e5_m_per_s": 3.38, "resistivity_times_mean_free_path_1e-16_ohm_m2": 43.5, "lowest_plasma_frequency_eV": 2.01, "highest_plasma_frequency_eV": 2.18, "resistivity_times_mean_free_path_along_best_axis_1e-16_ohm_m2": 38.9, "resistivity_times_mean_free_path_along_worst_axis_1e-16_ohm_m2": 46.3}, "ground_state": {"method": "r²SCAN", "program": "dft", "energy_above_hull_meV_per_atom": 29, "magnetic_order": "none"}, "notes_on_the_results": {"notes": ["The plasma frequency is 2.01 eV in the ab plane and 2.18 along c, with a root mean square of 2.07. On their own k-mesh, these sums have 0.52 states per eV and atom at the Fermi level.", "The resistivity times λ is 46.3 × 10⁻¹⁶ Ω m² in the ab plane and 38.9 along c, with a harmonic mean of 43.5."]}, "run_times": {"this_property": ["r²SCAN single point with band energies (10 atoms, 128 k-points, bands at 33 k-points): 23 s on 4 vCPUs (AMD EPYC).", "r²SCAN single point with band energies, 6 runs (10 atoms, 128 k-points): from 14 s (bands at 74 k-points) to 25 s (bands at 320 k-points) on 16 vCPUs (AMD EPYC), summing to 2.0 min.", "BoltzTraP2, band interpolation and Boltzmann transport, 4 runs (10 atoms, 7 bands): from 3 s (33 irreducible k-points) to 5 s (399 irreducible k-points) on 4 vCPUs (AMD EPYC), summing to 16 s.", "Together these used 35 vCPU-minutes."]}}